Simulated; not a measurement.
{"formula": "Ta2Nb5Pt", "space_group": "I4/mmm", "property": "Bader charges", "method": {"name": "r²SCAN, with Bader's analysis of the density", "program": "our DFT code", "known_error": "In our tests on over 100 crystals, our DFT code's and VASP's mean charges of an element differed by 0.01 e in the median, and by about 0.3 e at most, in perchlorates, where our DFT code's match a calculation with all the electrons."}, "notes": ["Sites are numbered by element in the order of the structure's list, and are given only where an element's atoms differ by 0.05 e or more.", "A Bader charge is not an oxidation state: in a salt it's usually smaller, and in an alloy it also counts how the atoms share the space.", "Our own script averages the atoms' charges, and gives any maximum of the density on a bond between two like atoms of a non-metal or metalloid to those atoms.", "Electrons between the atoms, as in an electride, count as an atom's unless the density has a maximum there.", "The values leave out spin–orbit coupling."], "structure": {"cell": {"a": 4.612, "c": 13.196}, "sites": [["Ta", "4e", 0, 0, 0.2462], ["Nb", "2a", 0, 0, 0], ["Nb", "8g", 0, 0.5, 0.1248], ["Pt", "2b", 0, 0, 0.5]], "relaxed_in": "r²SCAN", "starting_structure": "a calculated one from the Alexandria database"}, "values": {"mean_charges_e": {"Ta": -0.06, "Nb": 0.4, "Pt": -1.86}, "charges_of_unlike_sites_e": {"Nb1": 0.21, "Nb2": 0.44}, "mean_basin_volumes_Å3": {"Ta": 18.2, "Nb": 16.2, "Pt": 23.1}}, "ground_state": {"method": "r²SCAN", "program": "our DFT code", "energy_above_hull_meV_per_atom": 34, "magnetic_order": "none"}, "run_times": {"this_property": ["Our DFT code, r²SCAN single point with Bader charges (8 atoms, 800 k-points): 33 s on 4 vCPUs (AMD EPYC)."]}}